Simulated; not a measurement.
{"formula": "HfMo", "space_group": "Imma", "property": "Bader charges", "method": {"name": "r²SCAN, with Bader's analysis of the density", "program": "our DFT code", "known_error": "In our tests on over 100 crystals, our DFT code's and VASP's mean charges of an element differed by 0.01 e in the median, and by about 0.3 e at most, in perchlorates, where our DFT code's match a calculation with all the electrons."}, "notes": ["A Bader charge is not an oxidation state: in a salt it's usually smaller, and in an alloy it also counts how the atoms share the space.", "Our own script averages the atoms' charges, and gives any maximum of the density on a bond between two like atoms of a non-metal or metalloid to those atoms.", "Electrons between the atoms, as in an electride, count as an atom's unless the density has a maximum there.", "The values leave out spin–orbit coupling."], "values": {"mean_charges_e": {"Hf": 0.99, "Mo": -0.99}, "mean_basin_volumes_Å3": {"Hf": 15.7, "Mo": 21.1}}, "structure": {"cell": {"a": 3.295, "b": 4.707, "c": 9.5}, "sites": [["Hf", "4e", 0, 0.25, 0.1141], ["Mo", "4e", 0, 0.25, 0.6439]], "relaxed_in": "r²SCAN", "starting_structure": "a calculated one from the Alexandria database"}, "ground_state": {"method": "r²SCAN", "program": "our DFT code", "energy_above_hull_meV_per_atom": 47, "magnetic_order": "none"}, "run_times": {"this_property": ["Our DFT code, r²SCAN single point with Bader charges (4 atoms, 2,880 k-points): 34 s on 4 vCPUs (AMD EPYC)."]}}